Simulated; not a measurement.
{"formula": "Hf2ZnC", "space_group": "R-3m", "property": "plasma frequency and Fermi velocity", "method": {"name": "r²SCAN", "program": "The DFT code and BoltzTraP2 26.3.1", "known_error": "In our tests on 28 metals, its plasma frequencies missed the measured ones by 13% in the median and were mostly too high, most of all in the magnets Fe and FeSn, at 1.7 and 2.6 times the measured."}, "notes": ["BoltzTraP2 interpolated the bands from 319 irreducible k-points. The sums over the Fermi surface are at 300 K, without spin–orbit coupling. The plasma frequency is Drude's, unscreened. All electrons are taken to have one mean free path λ, which isn't calculated. Correlations that make electrons heavier are left out."], "values": {"plasma_frequency_eV": 4.11, "rms_fermi_velocity_1e5_m_per_s": 4.85, "resistivity_times_mean_free_path_1e-16_ohm_m2": 15.3, "lowest_plasma_frequency_eV": 3.27, "highest_plasma_frequency_eV": 4.47, "resistivity_times_mean_free_path_along_best_axis_1e-16_ohm_m2": 13.0, "resistivity_times_mean_free_path_along_worst_axis_1e-16_ohm_m2": 23.8}, "structure": {"cell": {"a": 3.261, "c": 20.846}, "sites": [["Hf", "6c", 0, 0, 0.2274], ["Zn", "3a", 0, 0, 0], ["C", "3b", 0, 0, 0.5]], "relaxed_in": "r²SCAN", "starting_structure": "a calculated one from the Alexandria database"}, "ground_state": {"method": "r²SCAN", "program": "dft", "energy_above_hull_meV_per_atom": 57, "magnetic_order": "none"}, "notes_on_the_results": {"notes": ["The plasma frequency is 4.47 eV in the ab plane and 3.27 along c, with a root mean square of 4.11. On their own k-mesh, these sums have 0.44 states per eV and atom at the Fermi level.", "The resistivity times λ is 13.0 × 10⁻¹⁶ Ω m² in the ab plane and 23.8 along c, with a harmonic mean of 15.3.", "The remaining notes are on the crystal's structure and ground state.", "Another structure of this formula, one from Alexandria in space group Cmcm, lies 41 meV per atom below the crystal."]}, "run_times": {"this_property": ["r²SCAN single point with band energies, 3 runs (4 atoms, 722 k-points): from 11 s (bands at 144 k-points) to 31 s (bands at 320 k-points) on 4 vCPUs (Intel Xeon), summing to 58 s.", "BoltzTraP2, band interpolation and Boltzmann transport, 2 runs (4 atoms, 3 bands): 5 s (144 irreducible k-points) and 6 s (319 irreducible k-points) on 4 vCPUs (Intel Xeon).", "Together these used 4.6 vCPU-minutes."]}}